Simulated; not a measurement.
{"layers_of": "OH", "formula": "HO", "series": "Only the coverage changes.", "face": "W(110)", "about": "Part of a network of reactions for the thermal atomic layer deposition of W on itself. The slab was cut from the crystal at rev-vdW-DF2's lattice (a = 3.172 Å), and is 6.7 Å thick, with its lowest 50% of atoms held. In rev-vdW-DF2's tests of this slab with Cl, CO and an adatom, a finer k-mesh than the energies' moved an energy of adsorption by up to 0.04 eV (2.1%), a wider cell (where the site was the same) by 0.010 eV (0.5%), and more held layers by 0.02 eV (0.8%), where the percentages are of those energies' mean size.", "method": "Plane-wave PAW DFT in our DFT code. rev-vdW-DF2 made the structures and vibrations, from starts that learned potentials proposed, and r²SCAN+rVV10, optB88-vdW and RPBE are single points on those structures. optB88-vdW is close kin to rev-vdW-DF2, so their agreement shows little. RPBE has no dispersion, so it binds large fragments too weakly, to the slab and to each other. A star marks what is adsorbed. Energies are electronic, with no zero-point energy unless they say so. PET-MAD ran with D3 dispersion. The slab is W64, with its lowest 32 atoms held, in a cell of 1.14 nm² by 22.5 Å, with a dipole correction. Its k-mesh is 3×3 for structures and 3×3 for energies, which are extrapolated from a Gaussian smearing of 0.2 eV. Each energy had a search for lower electronic states. rev-vdW-DF2's also tested for a magnet, and the other methods have spin only where it found one. Each layer is the lowest that was found with every copy whole and touching the slab, and with no atom of the slab over about 1.8 Å from its site. It has to repeat with the cell, so an order that doesn't fit is missed. Copies may not come within bonding distance, of about 1.25 single bonds, except by metal, Si or B atoms, or as bare P. Nothing here tests a layer against breaking up, or against a compound of the film.", "known_errors": ["Against 9 binding energies of H, O and small molecules on Ru, Rh and Ir, derived from measurements, the mean absolute error was 0.33 eV (29% of the mean size) in rev-vdW-DF2, 0.49 (43%) in r²SCAN+rVV10, 0.33 (29%) in optB88-vdW and 0.29 (25%) in RPBE. In rev-vdW-DF2, all of them were too strong. RPBE's error is mostly that of NH₃ and two alkanes, which it binds too weakly or not at all. In rev-vdW-DF2, 7 differences between them of over 0.2 eV (0.61 on average) were 25% off, and 100% had the right sign. So rev-vdW-DF2 missed our pass mark (0.2 eV and 25%, with differences under 50% off and 85% right in sign). Trends between faces are barely tested. No measured case had a halogen, a precursor or a large ligand, or was on Mo or a compound.", "Against the 7 densest layers seen in vacuum on Ru and Rh, the mean absolute error was 0.10 of a layer (17% of the mean size) in rev-vdW-DF2, 0.14 (23%) in r²SCAN+rVV10, 0.10 (17%) in optB88-vdW and 0.08 (14%) in RPBE. Ours end where one more molecule binds by under 30 kT, partly at assumed temperatures, and Cl's and Br's were 56% and 31% too dense in rev-vdW-DF2, though slow sticking may limit the measured ones. Against 2 measured falls of binding with coverage on Ru, the mean absolute error was 0.18 eV (41% of the mean size) in rev-vdW-DF2, 0.15 (34%) in r²SCAN+rVV10, 0.18 (40%) in optB88-vdW and 0.07 (16%) in RPBE. So rev-vdW-DF2 met our pass mark (20% in the layers, and 0.2 eV and 50% in the falls). No measured case was of a large ligand, or on Mo or a compound.", "For 42 random fragments and faces, a search twice as long from another seed differed by 0.010 eV a copy on average over 216 counts (4% of their mean change with coverage), and 0.24 at worst, where no atom of the slab had moved by over 0.8 Å. Where one had, it was 0.037 eV a copy on average over 69 counts (11% of their mean change with coverage), and 0.23 at worst.", "In 54 random cases with no spin in the narrower cells, VASP's r²SCAN+rVV10 gave the changes in a copy's mean energy with coverage within 0.011 eV of this program's on average (2.4% of their mean size), and 0.05 eV at worst."], "search": "At each count the learned potential PET-MAD began 80 to 128 relaxations, of ordered and random arrangements and of changes to the lowest. Another learned potential also ranked the lowest, with short anneals. DFT relaxed up to 4 of each count, and a lower one may exist.", "reaction": "H2O(g) → OH* + 0.5 H2(g)", "how_to_read": "A further copy's energy is the mean for those added since the row before. Structures have z from the clean slab's highest atom. Distances between copies leave out H. Only the last listed copy vibrates, with everything else still, and it needn't be a typical one.", "clean_face_in_rev-vdW-DF2": {"sides_Å": [[10.99, 0.0], [-3.66, 10.36]], "repeats_of_its_smallest_cell": 16, "work_function_eV": 5.02, "highest_atoms_Å": "W 0.00 0.00 -2.17; W -0.92 2.59 -2.17; W -1.83 5.18 -2.17; W -2.75 7.77 -2.17; W 2.75 0.00 -2.17; W 1.83 2.59 -2.17; W 0.92 5.18 -2.17; W 0.00 7.77 -2.17; W 5.49 0.00 -2.17; W 4.58 2.59 -2.17; W 3.66 5.18 -2.17; W 2.75 7.77 -2.17; W 8.24 0.00 -2.17; W 7.32 2.59 -2.17; W 6.41 5.18 -2.17; W 5.49 7.77 -2.17; W 0.92 1.30 0.00; W 0.00 3.88 0.00; W -0.92 6.47 0.00; W -1.83 9.06 0.00; W 3.66 1.30 0.00; W 2.75 3.88 0.00; W 1.83 6.47 0.00; W 0.92 9.06 0.00; W 6.41 1.29 0.00; W 5.49 3.89 0.00; W 4.58 6.47 0.00; W 3.66 9.06 0.00; W 9.16 1.29 0.00; W 8.24 3.88 0.00; W 7.32 6.47 0.00; W 6.41 9.06 0.00"}, "layers": [{"copies": 1, "per_nm²": 0.9, "each_further_copy_eV": {"rev-vdW-DF2": -1.31, "r²SCAN+rVV10": -1.49, "optB88-vdW": -1.34, "RPBE": -0.78, "range": "0.71 eV, 58% of their mean size (0.18 eV without RPBE)", "signs": "agree"}, "in_rev-vdW-DF2": {"copies_by_their_bonds": {"O to 3 W": 1}, "bonds_to_the_slab_Å": {"O–W": "2.13 to 2.25"}, "mean_bader_charge_e": -0.64, "work_function_eV": 4.6, "largest_move_of_a_slab_atom_Å": 0.08, "the_last_copy's_wavenumbers_cm-1": "226 267 424 560 602 3611", "structure_Å": "O 9.48 3.01 1.43; H 9.40 3.06 2.40"}}, {"copies": 4, "per_nm²": 3.5, "each_further_copy_eV": {"rev-vdW-DF2": -1.31, "r²SCAN+rVV10": -1.45, "optB88-vdW": -1.35, "RPBE": -0.82, "range": "0.63 eV, 51% of their mean size (0.14 eV without RPBE)", "signs": "agree"}, "mean_of_all_copies_eV": {"rev-vdW-DF2": -1.31, "r²SCAN+rVV10": -1.46, "optB88-vdW": -1.35, "RPBE": -0.81}, "in_rev-vdW-DF2": {"copies_by_their_bonds": {"O to 2 W": 3, "O to 3 W": 1}, "bonds_to_the_slab_Å": {"O–W": "2.10 to 2.26"}, "to_the_nearest_other_copy_Å": "2.62 to 3.13", "mean_bader_charge_e": -0.61, "work_function_eV": 4.18, "largest_move_of_a_slab_atom_Å": 0.14, "the_last_copy_is_bonded": "O to 3 W", "the_last_copy's_wavenumbers_cm-1": "229 264 431 563 612 3606", "structure_Å": "O 5.06 1.29 1.69; H 4.89 2.15 2.15; O 4.25 3.78 1.78; H 4.24 4.59 2.33; O 2.21 9.16 1.65; H 2.04 10.01 2.12; O 1.24 2.98 1.45; H 1.15 3.02 2.42"}}, {"copies": 6, "per_nm²": 5.3, "each_further_copy_eV": {"rev-vdW-DF2": -1.35, "r²SCAN+rVV10": -1.42, "optB88-vdW": -1.4, "RPBE": -0.86, "range": "0.56 eV, 45% of their mean size (0.07 eV without RPBE)", "signs": "agree"}, "mean_of_all_copies_eV": {"rev-vdW-DF2": -1.32, "r²SCAN+rVV10": -1.44, "optB88-vdW": -1.36, "RPBE": -0.82}, "in_rev-vdW-DF2": {"copies_by_their_bonds": {"O to 2 W": 6}, "bonds_to_the_slab_Å": {"O–W": "2.11 to 2.22"}, "to_the_nearest_other_copy_Å": "2.61 to 3.09", "mean_bader_charge_e": -0.61, "work_function_eV": 4.23, "largest_move_of_a_slab_atom_Å": 0.12, "the_last_copy's_wavenumbers_cm-1": "226 249 409 678 694 3588", "structure_Å": "O 7.95 1.27 1.71; H 7.98 2.08 2.25; O 5.87 6.61 1.62; H 5.68 7.47 2.09; O -1.39 3.88 1.67; H -1.37 4.71 2.19; O 0.32 6.49 1.66; H 0.19 7.35 2.13; O 5.03 9.08 1.67; H 4.89 9.94 2.13; O -0.38 9.03 1.72; H -0.42 9.85 2.26"}}, {"copies": 8, "per_nm²": 7.0, "each_further_copy_eV": {"rev-vdW-DF2": -1.31, "r²SCAN+rVV10": -1.39, "optB88-vdW": -1.36, "RPBE": -0.78, "range": "0.61 eV, 50% of their mean size (0.08 eV without RPBE)", "signs": "agree"}, "mean_of_all_copies_eV": {"rev-vdW-DF2": -1.32, "r²SCAN+rVV10": -1.43, "optB88-vdW": -1.36, "RPBE": -0.81}, "in_rev-vdW-DF2": {"copies_by_their_bonds": {"O to 2 W": 8}, "bonds_to_the_slab_Å": {"O–W": "2.12 to 2.22"}, "to_the_nearest_other_copy_Å": "2.65 to 3.14", "mean_bader_charge_e": -0.62, "work_function_eV": 4.01, "largest_move_of_a_slab_atom_Å": 0.12, "the_last_copy's_wavenumbers_cm-1": "247 271 429 862 878 3365", "structure_Å": "O 7.92 1.25 1.69; H 7.93 2.07 2.23; O 5.81 6.55 1.65; H 5.65 7.41 2.11; O 4.12 3.90 1.66; H 4.12 4.73 2.18; O -1.38 3.90 1.66; H -1.37 4.73 2.18; O 2.43 1.25 1.69; H 2.44 2.07 2.23; O 0.32 6.55 1.65; H 0.16 7.41 2.11; O 5.04 9.07 1.68; H 4.89 9.94 2.14; O -0.46 9.07 1.68; H -0.60 9.94 2.14"}}, {"copies": 10, "per_nm²": 8.8, "each_further_copy_eV": {"rev-vdW-DF2": -1.19, "r²SCAN+rVV10": -1.37, "optB88-vdW": -1.24, "RPBE": -0.67, "range": "0.70 eV, 63% of their mean size (0.18 eV without RPBE)", "signs": "agree"}, "mean_of_all_copies_eV": {"rev-vdW-DF2": -1.29, "r²SCAN+rVV10": -1.42, "optB88-vdW": -1.34, "RPBE": -0.78}, "in_rev-vdW-DF2": {"copies_by_their_bonds": {"O to 2 W": 10}, "bonds_to_the_slab_Å": {"O–W": "2.11 to 2.21"}, "to_the_nearest_other_copy_Å": "2.64 to 2.90", "mean_bader_charge_e": -0.61, "work_function_eV": 3.83, "largest_move_of_a_slab_atom_Å": 0.18, "the_last_copy's_wavenumbers_cm-1": "170 296 450 701 747 3508", "structure_Å": "O -0.34 9.04 1.72; H -0.47 9.89 2.20; O 3.96 3.78 1.72; H 3.92 4.60 2.25; O -3.21 9.06 1.76; H -3.20 9.88 2.29; O 7.82 1.36 1.64; H 7.67 2.18 2.16; O 0.31 6.48 1.65; H 0.17 7.35 2.11; O 6.86 3.89 1.80; H 6.70 4.73 2.29; O 4.91 9.11 1.73; H 4.74 9.97 2.18; O 5.93 6.54 1.64; H 5.80 7.37 2.15; O 2.37 1.21 1.67; H 2.41 2.04 2.19; O -1.24 3.99 1.68; H -1.15 4.83 2.18"}}, {"copies": 12, "per_nm²": 10.5, "each_further_copy_eV": {"rev-vdW-DF2": -1.24, "r²SCAN+rVV10": -1.41, "optB88-vdW": -1.29, "RPBE": -0.67, "range": "0.74 eV, 64% of their mean size (0.17 eV without RPBE)", "signs": "agree"}, "mean_of_all_copies_eV": {"rev-vdW-DF2": -1.28, "r²SCAN+rVV10": -1.42, "optB88-vdW": -1.33, "RPBE": -0.77}, "in_rev-vdW-DF2": {"copies_by_their_bonds": {"O to 2 W": 12}, "bonds_to_the_slab_Å": {"O–W": "2.13 to 2.21"}, "to_the_nearest_other_copy_Å": "2.76 to 2.88", "mean_bader_charge_e": -0.61, "work_function_eV": 3.68, "largest_move_of_a_slab_atom_Å": 0.17, "the_last_copy's_wavenumbers_cm-1": "187 334 444 676 769 3521", "structure_Å": "O 4.87 9.03 1.72; H 4.73 9.89 2.18; O -0.33 9.14 1.66; H -0.43 9.96 2.20; O 6.08 6.55 1.66; H 5.98 7.37 2.20; O 2.12 1.26 1.72; H 1.99 2.12 2.18; O 0.29 6.44 1.72; H 0.16 7.30 2.18; O 7.91 1.37 1.66; H 7.81 2.19 2.20; O 3.20 6.49 1.75; H 3.24 7.34 2.25; O 5.03 1.31 1.75; H 5.08 2.16 2.25; O 6.70 3.85 1.72; H 6.56 4.71 2.18; O 1.50 3.96 1.66; H 1.40 4.78 2.20; O -3.21 9.08 1.75; H -3.16 9.93 2.25; O 9.61 3.90 1.75; H 9.65 4.75 2.25"}}, {"copies": 14, "per_nm²": 12.3, "each_further_copy_eV": {"rev-vdW-DF2": -1.06, "r²SCAN+rVV10": -1.2, "optB88-vdW": -1.1, "RPBE": -0.41, "range": "0.79 eV, 84% of their mean size (0.14 eV without RPBE)", "signs": "agree"}, "mean_of_all_copies_eV": {"rev-vdW-DF2": -1.25, "r²SCAN+rVV10": -1.39, "optB88-vdW": -1.3, "RPBE": -0.71}, "in_rev-vdW-DF2": {"copies_by_their_bonds": {"O to 2 W": 14}, "bonds_to_the_slab_Å": {"O–W": "2.11 to 2.24"}, "to_the_nearest_other_copy_Å": "2.67 to 2.77", "mean_bader_charge_e": -0.6, "work_function_eV": 3.64, "largest_move_of_a_slab_atom_Å": 0.18, "the_last_copy's_wavenumbers_cm-1": "222 276 439 765 860 3473", "structure_Å": "O -0.45 9.11 1.73; H -0.60 9.98 2.16; O 3.90 3.84 1.68; H 3.78 4.71 2.14; O -3.19 9.09 1.69; H -3.35 9.93 2.18; O 3.18 6.42 1.72; H 3.04 7.27 2.20; O 7.64 1.21 1.70; H 7.50 2.07 2.17; O 0.40 6.58 1.68; H 0.28 7.44 2.14; O 6.85 3.85 1.76; H 6.72 4.69 2.25; O 5.06 9.05 1.70; H 4.93 9.89 2.18; O -2.33 6.48 1.70; H -2.45 7.33 2.18; O 5.92 6.44 1.70; H 5.78 7.29 2.19; O 2.50 1.33 1.70; H 2.64 2.17 2.18; O 2.33 8.97 1.73; H 2.37 9.79 2.26; O 10.53 1.28 1.77; H 10.40 2.13 2.24; O -1.26 3.93 1.67; H -1.35 4.77 2.18"}}, {"copies": 16, "per_nm²": 14.1, "each_further_copy_eV": {"rev-vdW-DF2": -0.94, "r²SCAN+rVV10": -1.07, "optB88-vdW": -0.97, "RPBE": -0.25, "range": "0.82 eV, 102% of their mean size (0.13 eV without RPBE)", "signs": "agree"}, "mean_of_all_copies_eV": {"rev-vdW-DF2": -1.21, "r²SCAN+rVV10": -1.35, "optB88-vdW": -1.26, "RPBE": -0.66}, "in_rev-vdW-DF2": {"copies_by_their_bonds": {"O to 2 W": 16}, "bonds_to_the_slab_Å": {"O–W": "2.16"}, "to_the_nearest_other_copy_Å": "2.75", "mean_bader_charge_e": -0.59, "work_function_eV": 3.56, "largest_move_of_a_slab_atom_Å": 0.03, "the_last_copy's_wavenumbers_cm-1": "226 352 437 819 881 3421", "structure_Å": "O 5.94 6.46 1.69; H 5.82 7.31 2.18; O -3.22 9.05 1.69; H -3.34 9.90 2.18; O 0.45 6.46 1.69; H 0.33 7.31 2.18; O -1.38 3.87 1.69; H -1.50 4.72 2.18; O 6.85 3.87 1.69; H 6.74 4.72 2.18; O -0.47 9.05 1.69; H -0.59 9.90 2.18; O 5.02 9.05 1.69; H 4.90 9.90 2.18; O 1.36 3.87 1.69; H 1.24 4.72 2.18; O 2.28 1.28 1.69; H 2.16 2.13 2.18; O 3.19 6.46 1.69; H 3.07 7.31 2.18; O -0.47 1.28 1.69; H -0.59 2.13 2.18; O 5.02 1.28 1.69; H 4.90 2.13 2.18; O 7.77 1.28 1.69; H 7.65 2.13 2.18; O 4.11 3.87 1.69; H 3.99 4.72 2.18; O 2.28 9.05 1.69; H 2.16 9.90 2.18; O 8.69 6.46 1.70; H 8.57 7.31 2.18"}}, {"copies": 17, "per_nm²": 14.9, "each_further_copy_eV": {"rev-vdW-DF2": 0.39, "r²SCAN+rVV10": 0.12, "optB88-vdW": 0.42, "RPBE": 1.22, "range": "1.10 eV, 205% of their mean size (0.30 eV without RPBE)", "signs": "agree"}, "mean_of_all_copies_eV": {"rev-vdW-DF2": -1.12, "r²SCAN+rVV10": -1.26, "optB88-vdW": -1.16, "RPBE": -0.55}, "in_rev-vdW-DF2": {"copies_by_their_bonds": {"O to 2 W": 11, "O to 1 W": 3, "O to 3 W": 3}, "bonds_to_the_slab_Å": {"O–W": "2.06 to 2.21"}, "to_the_nearest_other_copy_Å": "2.38 to 2.62", "mean_bader_charge_e": -0.58, "work_function_eV": 3.68, "largest_move_of_a_slab_atom_Å": 0.28, "the_last_copy_is_bonded": "O to 2 W", "the_last_copy's_wavenumbers_cm-1": "284 395 511 945 1003 3081", "structure_Å": "O 3.76 9.21 2.01; H 3.21 8.51 2.42; O -0.43 5.25 1.76; H 0.46 5.32 2.19; O -2.14 7.36 1.24; H -2.15 7.41 2.22; O 3.27 2.57 1.72; H 4.11 2.93 2.14; O 1.23 0.05 1.76; H 0.31 -0.05 2.13; O 5.04 0.44 1.34; H 5.09 0.54 2.32; O 4.46 6.32 2.08; H 4.91 5.44 2.30; O 7.52 1.40 1.77; H 7.39 0.50 2.19; O 7.78 5.03 1.77; H 8.67 5.20 2.16; O 1.66 7.73 1.77; H 0.87 7.60 2.34; O 2.23 5.17 1.69; H 3.04 5.61 2.13; O -0.44 9.02 1.82; H -0.66 9.84 2.30; O 9.74 -0.05 1.80; H 8.99 -0.51 2.28; O 6.53 7.70 1.66; H 5.67 7.35 2.08; O 5.44 3.85 2.06; H 6.34 3.98 2.41; O 9.44 2.94 1.25; H 9.48 2.98 2.23; O 0.78 2.64 1.63; H 1.69 2.69 2.05"}}], "denser_layers": "With 20 copies DFT's relaxations left no such layer: two copies came within bonding distance (4 starts). So the last row is where the search ended, and a real layer may saturate before or after it.", "run_times": ["a search for a fragment's layers with the learned potential PET-MAD (108 atoms): 3,242 s on 16 vCPUs (AMD EPYC).", "anneals by molecular dynamics, and relaxations with a learned potential, and not DFT, 10 runs (66 to 104 atoms): 81 to 138 s each on one shared H100.", "relaxations with a learned potential, and not DFT, 10 runs (66 to 104 atoms): 1 to 3 s each on one shared H100.", "rev-vdW-DF2 relaxation of a slab in our DFT code, 38 runs (64 to 104 atoms): 65 to 1,163 s each on 16 vCPUs (AMD EPYC, Intel Xeon).", "rev-vdW-DF2 single point on a slab in our DFT code, with a search for lower electronic states, 11 runs (64 to 98 atoms): 35 to 834 s each on 16 vCPUs (AMD EPYC, Intel Xeon).", "r²SCAN+rVV10 single point on a slab in our DFT code, with a search for lower electronic states, 10 runs (64 to 98 atoms): 140 to 468 s each on 16 vCPUs (AMD EPYC, Intel Xeon).", "optB88-vdW single point on a slab in our DFT code, with a search for lower electronic states, 10 runs (64 to 98 atoms): 37 to 184 s each on 16 vCPUs (AMD EPYC, Intel Xeon).", "RPBE single point on a slab in our DFT code, with a search for lower electronic states, 10 runs (64 to 98 atoms): 36 to 97 s each on 16 vCPUs (AMD EPYC, Intel Xeon).", "rev-vdW-DF2 force constants of an adsorbate by finite differences in our DFT code, 9 runs (66 to 98 atoms): 297 to 598 s each on 16 vCPUs (AMD EPYC, Intel Xeon)."]}